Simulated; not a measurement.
{"formula": "LaFeGa", "space_group": "C2/m", "property": "magnetocrystalline anisotropy and orbital moments", "method": {"name": "r²SCAN with spin–orbit coupling, in the projected form, by second variation, summed by tetrahedra", "program": "dft", "known_error": "On 20 ferromagnetic metals in our tests, given their measured structures and orders, it had the measured easy direction for 16 and the anisotropy constant within a factor of two for 10, but another order can reverse its sign. r²SCAN has no unique form for spins that can tilt. On 60 random magnets with small cells, in the DFT code but with smearing, older PAW data and coarser k-meshes, the spin–orbit part in its multicollinear form, which we trust less, differed from the projected form's by a median of 21%, and had the other sign for 6. In the projected form, second variation came within 10% of self-consistent runs for 56 of the 58 of those that had both."}, "notes": ["These values belong to the calculated collinear order, which may well not be the real one, and another order would have others.", "The anisotropy field is 2K/M, the magnetic hardness is √(K/μ₀M²), and the bound on the energy product is for a coercivity as large as that field.", "The anisotropy is for 0 K, and includes the dipolar energy. We haven't tested the orbital moments against measurements.", "The remaining notes are on the crystal's structure and ground state.", "r²SCAN puts the magnetic metals Cr, Fe and Co too low in energy beside many of their compounds, so one that has been made can seem unstable, most of all where that element is among its competing phases.", "r²SCAN can give a metal moments that are too large, or that the real one lacks, and can choose the wrong order."], "values": {"anisotropy_constant_MJ_per_m3": 0.58, "anisotropy_energy_meV_per_magnetic_atom": 0.23, "easy_axis": "[−0.14 0 1]", "hard_axis": "[0.87 0 1]", "direction_is_clear_of_the_k_point_error": true, "anisotropy_field_T": 4.6, "magnetic_hardness_parameter": 2.7, "bound_on_the_energy_product_kJ_per_m3": 20, "spin_magnetisation_T": 0.31, "orbital_moments_μB": {"spins along [−0.14 0 1]": {"La": -0.015, "Fe": 0.054, "Ga": -0.004}, "spins along b": {"La": -0.015, "Fe": 0.042, "Ga": -0.001}}}, "structure": {"cell": {"a": 11.953, "b": 4.213, "c": 5.271, "beta": 102.53}, "sites": [["La", "4i", 0.114, 0, 0.3294], ["Fe", "4i", 0.2081, 0, 0.8999], ["Ga", "4i", 0.4059, 0, 0.1735]], "relaxed_in": "r²SCAN", "starting_structure": "a calculated one from the Alexandria database"}, "ground_state": {"method": "r²SCAN", "program": "dft", "energy_above_hull_meV_per_atom": 184, "magnetic_order": "ferromagnetic"}, "notes_on_the_results": {"notes": ["Spin–orbit coupling is added to the collinear state by second variation. In r²SCAN the spin moments within atomic spheres are La −0.13, Fe 2.30, Ga −0.05 μB.", "The easiest direction is [−0.14 0 1]. Spins along b cost 0.233 meV per magnetic atom more, and along [0.87 0 1], the hardest, 0.333. The barrier between the first two is K = 0.58 MJ/m³, to within about 0.02 from the k-points and how they are summed.", "In meV per magnetic atom, the energy along b less that along [−0.14 0 1] is made of +0.275 from spin–orbit coupling in second variation with smearing, +0.000 from removing the smearing and −0.042 from the dipolar fields between the atoms (without a sample's shape). Half the change in each element's spin–orbit energy is La +0.036, Fe +0.278, Ga −0.036. That splits what two elements cause together equally between them, and would add up to the first part if second order were exact.", "Orbital moments are means over a site's atoms, projected on orthogonalised (Löwdin) atomic orbitals, in second variation, and positive where parallel to the atom's spin.", "The dipolar part is summed over the spin density of the run without spin–orbit coupling. It leaves out each atom's field on itself, taking an atom to be all the points that lie nearest to it. With touching spheres as the atoms, it would be −0.044 meV per magnetic atom, in place of −0.042.", "In its projected form, r²SCAN sees the spin density only along the direction that is being tested, so a tilt of the spins away from that direction has no exchange field.", "The finest k-mesh has 3,072 points. The directions' energies are summed on it by tetrahedra, which have no smearing but converge more slowly with the k-mesh. The density, the spin and orbital moments and the elements' shares have a Gaussian smearing of 0.1 eV. The PAW data and the cutoff, of 561 eV, are the defaults of the DFT code."]}, "run_times": {"this_property": ["r²SCAN single point (6 atoms, 384 k-points, spin-polarised): 30 s on 4 vCPUs (Intel Xeon).", "NumPy and SciPy, dipolar sum over the spin density: 3 s on 4 vCPUs (Intel Xeon).", "r²SCAN single point with force-theorem magnetic anisotropy, continued from the converged state (6 atoms, 384 k-points, 3,072-point k-mesh for the non-self-consistent bands, spin-polarised): 4.3 min on 4 vCPUs (Intel Xeon).", "Together these used 20 vCPU-minutes."]}}